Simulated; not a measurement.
{"material": "amorphous Sn₆₄Zn₂₅Ge₁₁ oxide", "nominal_atomic_percent": {"Ge": 4.0, "O": 63.64, "Sn": 23.27, "Zn": 9.09}, "how_its_cells_were_made": "The learned potential PET-MAD-S 1.6 cooled 6 melts of about 99 atoms (starting temperature 3300 to 3700 K) at 72 to 81 K/ps, with its pressure corrected to DFT's, to 45% of their starting temperature, and then to 300 K in a few ps. VASP, in r²SCAN+rVV10 without spin, then relaxed each glass's atoms and volume at 0 K. Springs kept the hot anions from pairing. So fast a quench leaves more disorder than a real glass has, and the composition may really crystallise or unmix.", "cell": "Number 4 of 6. One cell's values scatter about the glass's.", "atoms_in_the_cell": {"Ge": 4, "O": 63, "Sn": 23, "Zn": 9}, "structure": {"method": "A learned potential's quench, last relaxed in r²SCAN+rVV10 by our DFT code.", "cubic_cell_side_angstrom": 10.789, "positions_angstrom": {"Ge": [[1.14, 1.74, 5.6], [2.95, 0.91, 9.9], [0.9, 5.17, 1.63], [10.27, 4.58, 8.63]], "O": [[5.7, 2.64, 1.5], [5.7, 7.9, 2.61], [2.42, 10.1, 9.33], [9.3, 9.99, 0.72], [7.64, 0.31, 7.2], [5.35, 0.18, 5.94], [6.74, 5.44, 3.87], [4.13, 6.83, 10.61], [6.51, 5.39, 0.82], [1.3, 0.45, 4.25], [9.3, 0.68, 3.29], [4.06, 3.81, 5.17], [9.34, 5.56, 9.68], [9.29, 8.69, 3.0], [7.3, 8.27, 10.53], [9.95, 2.87, 8.84], [9.22, 10.05, 5.42], [8.04, 3.14, 3.07], [4.24, 4.98, 2.43], [3.52, 7.13, 4.45], [7.08, 3.06, 9.47], [10.31, 4.15, 1.43], [8.29, 7.13, 5.47], [3.07, 2.44, 3.08], [8.81, 1.89, 0.71], [0.22, 2.76, 4.32], [5.62, 7.53, 6.18], [9.33, 4.96, 4.37], [0.37, 8.15, 4.81], [5.2, 2.46, 7.37], [8.6, 2.28, 5.77], [2.79, 9.36, 6.36], [2.64, 7.35, 8.68], [4.31, 3.93, 10.18], [7.14, 0.23, 9.61], [5.11, 9.43, 8.35], [6.89, 4.7, 6.68], [9.9, 5.19, 7.03], [1.32, 5.08, 3.37], [0.96, 9.65, 2.21], [1.8, 5.7, 5.82], [0.52, 1.57, 1.46], [4.64, 1.14, 9.6], [3.87, 10.79, 3.39], [10.23, 8.24, 10.04], [8.34, 8.25, 7.89], [6.57, 5.99, 8.9], [0.51, 8.26, 7.35], [3.9, 9.49, 0.73], [0.31, 0.66, 6.7], [3.96, 4.93, 7.86], [6.49, 0.06, 1.34], [1.04, 6.84, 1.16], [1.08, 5.27, 9.03], [1.56, 1.87, 9.47], [3.16, 1.34, 0.82], [6.26, 2.2, 4.53], [8.98, 6.72, 1.52], [9.92, 0.15, 9.04], [2.2, 4.46, 0.65], [2.88, 1.53, 6.02], [6.81, 10.1, 3.79], [1.17, 3.29, 6.58]], "Sn": [[3.82, 3.31, 1.28], [3.88, 8.63, 9.71], [10.49, 1.58, 10.33], [6.83, 1.74, 0.11], [3.17, 5.19, 4.12], [5.1, 9.73, 2.27], [7.61, 3.87, 4.97], [3.04, 5.44, 9.6], [10.39, 8.22, 1.24], [7.44, 0.61, 5.24], [7.13, 6.69, 7.11], [2.04, 7.66, 5.87], [4.34, 1.75, 4.7], [8.12, 10.22, 2.27], [2.13, 0.63, 2.4], [5.74, 4.07, 8.47], [10.64, 9.93, 3.95], [7.84, 6.37, 10.61], [9.84, 2.56, 2.56], [5.81, 0.61, 8.02], [8.56, 9.51, 9.6], [0.16, 4.58, 5.39], [9.6, 8.33, 6.31]], "Zn": [[1.41, 10.16, 7.62], [8.49, 6.48, 3.42], [4.71, 9.18, 6.41], [5.05, 6.51, 1.44], [5.64, 7.03, 4.35], [9.36, 1.4, 7.45], [6.7, 4.2, 2.23], [0.69, 7.25, 9.05], [3.18, 3.42, 6.93]]}}, "density": {"method": "The volume that VASP's r²SCAN+rVV10 gave after the learned potential's quench.", "known_error": "It was 4% from the measured density (root mean square) in 45 oxide glasses and dense films.", "g_per_cm3": 6.11}, "thermal_conductivity": {"method": "Calculated by the harmonic theory of Allen and Feldman, in r²SCAN+rVV10 without spin, by our plane-wave PAW DFT code. That relaxed the cell's atoms again at its volume, to 0.003 eV/Å, and found its force constants by perturbation theory, at 500 eV and Γ. They were interpolated to 4×4×4 wavevectors, with the long-ranged forces of the Born charges. A mode's diffusivity sums its couplings to the others by the heat flux, and we gave that sum's delta function a Gaussian's standard deviation of 1.1 meV, which is four spacings of the lower half of the modes. The modes have Bose–Einstein statistics, and the structure is frozen at every temperature. Anharmonicity, the long free paths of sound waves, any electrons' heat and a film's interfaces are left out.", "known_error": "It usually reads low, and it failed its check on films. For about 55 bulk oxide glasses at room temperature, it gave a median 0.8 of the measured value, and 0.65 to 1.1 for eight in ten. About a quarter of those were measured as diffusivities, which we multiplied by our own heat capacities. For 19 oxide and nitride films the median was 0.8 too, but that range was 0.5 to 1.6, and it predicted the changes between one laboratory's films no better than assuming none. In–Zn and In–Ga–Zn oxides read 0.45 to 0.75, and no oxide of Hf or Zr could be checked. Other temperatures are nearly unchecked, and the cold values can be much lower still, as Si₃N₄'s was at 100 K.", "at_300_k_w_per_m_k": 0.749, "along_x_y_and_z_at_300_k_w_per_m_k": [0.732, 0.774, 0.739], "by_temperature_w_per_m_k": {"100 K": 0.425, "150 K": 0.556, "200 K": 0.645, "250 K": 0.706, "300 K": 0.749, "400 K": 0.801, "500 K": 0.83, "600 K": 0.847}}, "dielectric_response": {"method": "Perturbation theory in r²SCAN+rVV10 by our DFT code, on a shifted 2×2×2 mesh, with the ions' part from the harmonic modes at Γ. One soft mode can dominate that part in a cell.", "known_error": "These weren't themselves checked against measurements. In 356 oxide cells both constants were a median 2% above those of a method in VASP, whose static constant erred by about 25% against measured oxides. That one was 1.6 to 1.8 times too high for five of nine films with much La or Zr, and only 0.4 to 0.6 of the four highest measured constants, those of Nb₂O₅, SrTa₂O₆, LaLuO₃ and a bismuth borate.", "electronic_dielectric_constant": 4.17, "static_dielectric_constant": 13.3, "mean_born_charges_e": {"Ge": 3.55, "O": -2.02, "Sn": 4.03, "Zn": 2.24}}, "run_times": ["r²SCAN+rVV10 relaxation, perturbation theory with a field and Allen–Feldman sums in our DFT code (99 atoms): 637 s on 16 vCPUs (AMD EPYC)."]}